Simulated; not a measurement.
{"formula": "CeSmO2Cl2", "space_group": "P4mm", "property": "band gap", "method": {"name": "HSE06, without phonons or spin–orbit coupling", "program": "our DFT code", "known_error": "We have no test on such magnets, and in our tests on 44 magnetic insulators of 3d metals HSE06 missed the measured gap by 0.7 eV on average."}, "notes": ["The least direct gap is taken within one spin.", "Real 4f levels can lie within the gap, and absorb light below it.", "The remaining notes are on the crystal's structure and ground state.", "Sm is calculated as trivalent, with its 4f electrons held in the core, so their moment and levels are left out. Its PAW file is pslibrary's, regenerated with an added f projector that was set by agreement with VASP.", "Sm's empty 4f level may really lie below the conduction band, and narrow the gap.", "r²SCAN+U can choose the wrong magnetic order, or give one to a crystal that really has none."], "caution": "The crystal's structure or ground state is in some doubt; see the notes after the results.", "structure": {"cell": {"a": 4.032, "c": 6.818}, "sites": [["Ce", "1a", 0, 0, 0], ["Sm", "1b", 0.5, 0.5, 0.3456], ["O", "2c", 0.5, 0, 0.1771], ["Cl", "1a", 0, 0, 0.539], ["Cl", "1b", 0.5, 0.5, 0.7985]], "relaxed_in": "r²SCAN+U (U = 1 eV on Ce)", "starting_structure": "a calculated one from the Open Quantum Materials Database"}, "values": {"band_gap_eV": 3.4, "gap_type": "indirect, but nearly direct", "valence_top_at": "Z", "conduction_bottom_at": "Γ", "least_direct_gap_eV": 3.43, "least_direct_gap_at": "Γ", "sizes_of_the_largest_moments_within_atomic_spheres_μB": {"Ce": 0.93}}, "ground_state": {"method": "r²SCAN+U", "program": "our DFT code", "energy_above_hull_meV_per_atom": 4, "band_gap_eV": 1.42, "magnetic_order_without_the_4f_moments_of_Sm": "ferromagnetic", "kind_of_order_is_decided_in_this_method": false}, "notes_on_the_results": {"notes": ["Both edges belong to the majority spin.", "The remaining notes are on the crystal's structure and ground state.", "The magnetic order is undecided, since the lowest states are too close to rank with confidence.", "The gap depends on the order: in r²SCAN+U and on the same k-points, another state, with opposed spins and no net moment, has a gap that is 0.23 eV wider."]}, "run_times": {"this_property": ["Our DFT code, HSE06 single point with band energies, with its SCF unconverged (6 atoms, 75 k-points, bands at 8 k-points, spin-polarised): 15 s on 16 vCPUs (AMD EPYC).", "Our DFT code, HSE06 single point with band energies (6 atoms, 75 k-points, bands at 8 k-points, spin-polarised): 91 s on 16 vCPUs (Intel Xeon).", "Together these used 28 vCPU-minutes."]}}